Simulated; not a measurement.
{"formula": "C18H15CrNO3", "space_group": "P-1", "property": "point defect", "of": {"defect": "Cr vacancy"}, "method": {"name": "r²SCAN+rVV10 supercell at one k-point, searched from several starting structures in PBEsol, corrected for its size, and set against HSE06's band edges", "program": "VASP 6.6.1, with our DFT code for the band edges and the permittivity, and pydefect 0.10.1 for the correction"}, "notes": ["Charges from +2 to −2 were calculated, in a supercell of 152 atoms whose images lie 10.8 Å apart. There, at one mean-value k-point, away from Γ, VASP relaxed eleven defect structures with PBEsol, and then, with r²SCAN+rVV10, the best at each charge that the defect held. A relaxation stops, often at its first step in the second functional, once it is predicted to gain under 4 meV more in the first or 8 meV in the second, and that gain is counted. One that runs out of steps may have up to 50 meV left. The size correction (after Kumagai and Oba) uses a static permittivity of 3.2 to 3.6 by axis.", "The remaining notes are on the crystal's structure and ground state.", "In a crystal of molecules, the gap in r²SCAN+rVV10 was typically 35 to 45% narrower than by G₀W₀ in our tests."], "caution": "Some of these results are doubtful; see the notes after them.", "values": {"host_band_gap_eV": 3.98, "stable_charges": [0, -1, -2], "transition_levels": [{"charges": "0/-1", "above_valence_band_eV": 1.62, "below_conduction_band_eV": 2.35}, {"charges": "-1/-2", "above_valence_band_eV": 3.65, "below_conduction_band_eV": 0.33}], "formation_energy_with_fermi_level_at_valence_band_top_eV": {"0": 1.81, "-1": 3.43, "-2": 7.08}, "formation_energy_with_fermi_level_in_mid_gap_eV": 1.44, "growth_for_these_energies": {"chemical_potentials_from_elements_at_0_K_eV": {"Cr": -2.4}, "in_equilibrium_with": ["the phases into which the crystal would decompose, in its place", "elemental C", "solid CH₄ from the Materials Project", "solid CrO(OH) from the Materials Project", "solid NH₃·H₂O", "solid Cr(OH)₃ (structure by analogy)"]}, "unpaired_electrons": {"0": 0, "-1": 1, "-2": 0}, "capture_of_a_carrier": {"charge_before": 0, "captures": "electron", "zero_phonon_line_eV": 2.36, "relaxation_energy_eV": 1.45, "mean_phonon_energy_meV": 100, "huang_rhys_factor": null, "classical_barrier_to_nonradiative_capture_eV": 0.14, "emission_peak_if_radiative_eV": null, "emission_width_at_300_K_eV": null}}, "structure": {"cell": {"a": 7.853, "b": 10.054, "c": 10.762, "alpha": 92.39, "beta": 110.73, "gamma": 107.06}, "sites": [["N", "2i", 0.0404, 0.3791, 0.2054], ["H", "2i", 0.0699, 0.9368, 0.4097], ["H", "2i", 0.0721, 0.1541, 1.0163], ["H", "2i", 0.1019, 0.6754, 0.0205], ["H", "2i", 0.0969, 0.0255, 0.8231], ["H", "2i", 0.117, 0.8557, 0.6132], ["H", "2i", 0.1569, 0.3247, 0.576], ["H", "2i", 0.1826, 0.8096, 0.8476], ["H", "2i", 0.2481, 0.7647, 0.449], ["H", "2i", 0.2201, 0.5085, 0.0619], ["H", "2i", 0.2597, 0.559, 0.7944], ["H", "2i", 0.2844, 0.3914, 0.8501], ["H", "2i", 0.35, 0.5381, 0.519], ["H", "2i", 0.4333, 0.6547, 0.3543], ["H", "2i", 0.4261, 0.6616, 0.1187], ["H", "2i", 0.4201, 0.3746, 0.2122], ["Cr", "2i", 0.292, 0.9383, 0.2351], ["C", "2i", 0.0058, 0.1729, 0.9147], ["C", "2i", 0.0201, 0.1004, 0.8066], ["C", "2i", 0.0285, 0.7603, 0.6321], ["C", "2i", 0.0636, 0.7353, 0.7633], ["C", "2i", 0.0733, 0.8768, 0.3253], ["C", "2i", 0.0955, 0.7295, 0.1069], ["C", "2i", 0.1221, 0.3393, 0.4718], ["C", "2i", 0.1744, 0.7801, 0.3476], ["C", "2i", 0.1859, 0.4744, 0.3056], ["C", "2i", 0.1878, 0.7059, 0.238], ["C", "2i", 0.2308, 0.4587, 0.4404], ["C", "2i", 0.3004, 0.6036, 0.2661], ["C", "2i", 0.359, 0.0306, 0.1084], ["C", "2i", 0.3459, 0.4902, 0.82], ["C", "2i", 0.3534, 0.5651, 0.1482], ["C", "2i", 0.3786, 0.1107, 0.3365], ["C", "2i", 0.468, 0.075, 0.6944], ["C", "2i", 0.4789, 0.4748, 0.1829], ["O", "2i", 0.3164, 0.0875, 0.6493], ["O", "2i", 0.4058, 0.0954, 0.0324], ["O", "2i", 0.434, 0.2221, 0.4]], "relaxed_in": "r²SCAN+rVV10", "starting_structure": "a measured one from the Crystallography Open Database"}, "ground_state": {"method": "r²SCAN+rVV10", "program": "our DFT code", "energy_above_hull_meV_per_atom": 273, "magnetic_order": "none"}, "notes_on_the_results": {"notes": ["Aligned by the mean electrostatic potential, HSE06's valence-band top lies 0.41 eV below r²SCAN+rVV10's, and its conduction-band bottom 0.43 eV above r²SCAN+rVV10's, whose gap is 3.14 eV with the supercell's settings. Unless it is said below, a deep level stays put while those edges move, so its depth changes by that edge's shift.", "At a charge of 0, one C atom nearby moves 1.5 Å, and then has 1 O at 1.28 Å and 2 C at 1.41 Å. At a charge of −1, with one unpaired electron and 83% of the atoms' spin on three O, one C atom nearby moves 1.2 Å, and then has 1 O at 1.25 Å and 2 C at 1.46 Å, while one other C atom moves 0.9 Å, and 3 atoms have between them formed 3 C–C bonds of 1.45 to 1.48 Å. At a charge of −2, one C atom nearby moves 1.3 Å, and then has 1 O at 1.29 Å and 2 C at 1.43 Å, while one other C atom moves 1.1 Å, and 3 atoms have between them formed 3 C–C bonds of 1.43 Å.", "By these energies the crystal can't form from H₂, N₂ and O₂ at 1000 K and 1 bar (−0.71 eV for H, −1.03 eV for N and −1.10 eV for O), so, of the growths that its competing phases allow, the one that needs the least of those gases is taken, whether or not it is the best. These energies put the crystal 273 meV per atom above its competing phases of other formulas, so it is taken as level with them, which narrows the chemical potentials' range or fixes them.", "At a charge of 0 the defect can capture an electron from the conduction-band bottom, which frees 2.36 eV. The atoms then move, by 7.0 amu^½ Å in mass-weighted distance, and give 1.45 eV to phonons, so the emission peaks at 0.91 eV. Of that relaxation, 0.08 eV is the correction for the cell's size, mostly for the ions' polarisation beyond it. The motion and its forces are only those within the cell. By the forces that set off that motion, the phonons' mean energy is 100 meV, and so the Huang–Rhys factor is 15. That makes the band 0.89 eV wide at half its height in the cold, and 0.91 eV at 300 K. The two states' parabolas cross 0.14 eV up, which is the classical barrier to capture without light. Any error in HSE06's gap passes into these energies. Stiff modes rule the phonons' mean energy, and far softer ones the atoms' motion, so that Huang–Rhys factor can't be trusted. By these energies so much of what the capture frees goes to phonons that it would hardly give light, so its peak and width are only for information. In our tests in GaN, this method's emission peaks were 0.15 to 0.9 eV too low.", "With the Fermi level less than 0.54 eV below the conduction-band bottom its energy is below zero, so it would form until it had pushed the Fermi level back. No growth is in equilibrium with so unstable a crystal. Its own atoms' chemical potentials are on average 0.27 eV higher than those that are used, and one element's may be many times that, which would shift the formation energies, but not the levels.", "The size correction reaches 2.3 eV, so the energy at a charge of −2 is less sure. The level (−1/−2) lies inside r²SCAN's own conduction band, and would leave the gap if it moved with that edge to HSE06's. Only the nearest neighbours are listed, so longer bonds may be left out. In such a compound of Cr, HSE06's gap may be too wide as well as too narrow, and the levels' depths err with it. The edges' error also passes into the formation energies of charged states, and of those with a shallow or localised carrier.", "The remaining notes are on the crystal's structure and ground state.", "Its volume ends 5% smaller than in the measured structure from which it began. The calculation leaves out thermal and zero-point expansion."], "on_the_method": {"known_error": "This sort of defect wasn't checked systematically, but donors' levels deeper than 0.1 eV were 0.4 eV from measured ones on average, and anion vacancies' 0.6 eV; formation energies were 0.5 eV off for Schottky and Frenkel pairs, nearly all in halides, and a like calculation of neutral oxygen vacancies was 0.8 eV off."}}, "run_times": {"this_property": ["Our DFT code, r²SCAN single point, 2 runs (76 atoms): 13 s (18 k-points) and 30 s (60 k-points) on 16 vCPUs (Intel Xeon).", "Our DFT code, r²SCAN single point with band energies, 3 runs (76 atoms): from 33 s (18 k-points, bands at 30 k-points) to 82 s (18 k-points, bands at 96 k-points) on 16 vCPUs (Intel Xeon), summing to 2.5 min.", "Our DFT code, HSE06 single point with band energies (76 atoms, 12 k-points, bands at 2 k-points): 4.7 min on 32 vCPUs (Intel Xeon).", "Our DFT code, r²SCAN DFPT Γ-point phonons, permittivity and Born charges with their ground state (76 atoms, 18 k-points, further k-points of its own for the field's response): 5.8 min on 16 vCPUs (Intel Xeon).", "pydefect, finite-size charge corrections, 18 runs: 2 to 5 s each on 4 vCPUs, summing to 48 s.", "Its runs, timed or not, include those on the perfect crystal, and any on an element, but not those behind its hull of competing phases."]}}